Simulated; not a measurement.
{"formula": "VMo5", "space_group": "Cmmm", "property": "electric field gradients and quadrupole couplings", "method": {"name": "r²SCAN", "program": "dft", "known_error": "In our tests on 74 crystals, 83 quadrupole couplings of various elements lay typically 10% from the measured ones, and within 25% four times in five, though small ones can be far off."}, "notes": ["The gradients are for atoms at rest. Vzz is the tensor's principal value of largest size. A coupling is the size of eQVzz/h, for the isotope's tabulated quadrupole moment Q (Stone, IAEA, INDC(NDS)-0833, 2021). A site's number counts its element's sites in the structure's order."], "caution": "Some of these results are doubtful; see the notes after them.", "structure": {"cell": {"a": 4.418, "b": 9.369, "c": 4.413}, "sites": [["V", "2a", 0, 0, 0], ["Mo", "2c", 0.5, 0, 0.5], ["Mo", "4i", 0, 0.3333, 0], ["Mo", "4j", 0, 0.1654, 0.5]], "relaxed_in": "r²SCAN", "starting_structure": "a calculated one from the Alexandria database"}, "values": {"sites": {"V": {"Vzz_1e21_V_per_m2": -0.19, "asymmetry": 0.19, "Vzz_axis": "along b", "isotope": "51V", "quadrupole_coupling_size_MHz": 0.239, "highest_NQR_line_MHz": 0.051}, "Mo1": {"Vzz_1e21_V_per_m2": null}, "Mo2": {"Vzz_1e21_V_per_m2": 0.32, "asymmetry": 0.87, "isotope": "95Mo", "quadrupole_coupling_size_MHz": 0.168, "highest_NQR_line_MHz": 0.045}, "Mo3": {"Vzz_1e21_V_per_m2": -0.38, "asymmetry": 0.04, "isotope": "95Mo", "quadrupole_coupling_size_MHz": 0.201, "highest_NQR_line_MHz": 0.06}}}, "ground_state": {"method": "r²SCAN", "program": "dft", "energy_above_hull_meV_per_atom": 0, "magnetic_order": "none"}, "notes_on_the_results": {"notes": ["In 10²¹ V/m², Vzz comes out as −0.2 (asymmetry 0.19) at Mo1. That isn't given as a value, since it changes much with the k-points.", "At V, a coarser mesh of k-points changes the gradient by 9%.", "By Löwdin's projections, V's d orbitals hold 3.84 electrons, and dxy + dx²−y² − (dxz + dyz)/2 − dz² is 0.00, with z along the axis of Vzz. These counts move charge from anions to cations, so they compare only between sites with like neighbours, and to about 0.03 electron. A positive imbalance makes Vzz more positive, but uneven p orbitals, which aren't counted, often outweigh it.", "At Mo2 and Mo3, a coarser mesh of k-points may change the gradient by up to a quarter, or by 0.04 × 10²¹ V/m² where it is small.", "Where the asymmetry is near 1, Vzz's sign and axis say little."]}, "run_times": {"this_property": ["r²SCAN single point with electric field gradients (6 atoms, 4,500 k-points): 15 s on 16 vCPUs (AMD EPYC).", "r²SCAN single point with electric field gradients (6 atoms, 2,000 k-points): 21 s on 4 vCPUs (AMD EPYC).", "r²SCAN single point (6 atoms, 972 k-points): 16 s on 4 vCPUs (AMD EPYC).", "Together these used 6.5 vCPU-minutes."]}}